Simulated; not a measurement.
{"step": "Ru(CH2CHCHCH2)(CO)3* + O* → Ru(CH2CHCHCH2)(CO)2* + CO2*", "covered_by": "O*, 16 in the cell, or 10.1 a nm²", "face": "Ru(0001)", "about": "Part of a network of reactions for the thermal atomic layer deposition of Ru on itself. The slab was cut from the crystal at rev-vdW-DF2's lattice (a = 2.711, c = 4.276 Å), and is 6.4 Å thick, with its lowest 50% of atoms held. In rev-vdW-DF2's tests of this slab with Cl, CO and an adatom, a finer k-mesh than the energies' moved an energy of adsorption by up to 0.01 eV (0.5%), a wider cell (where the site was the same) by 0.01 eV (0.6%), and more held layers by 0.07 eV (3.3%), where the percentages are of those energies' mean size.", "method": "Plane-wave PAW DFT in our DFT code. rev-vdW-DF2 made the structures and vibrations, from starts that learned potentials proposed, and r²SCAN+rVV10, optB88-vdW and RPBE are single points on those structures. optB88-vdW is close kin to rev-vdW-DF2, so their agreement shows little. RPBE has no dispersion, so it binds large fragments too weakly, to the slab and to each other. A star marks what is adsorbed. Energies are electronic, with no zero-point energy unless they say so. PET-MAD ran with D3 dispersion. The slab is Ru100, with its lowest 50 atoms held, in a cell of 1.59 nm² by 25 Å, with a dipole correction. Its k-mesh is 2×2 shifted for structures and 3×3 shifted for energies, which are extrapolated from a Gaussian smearing of 0.2 eV. Each energy had a search for lower electronic states. rev-vdW-DF2's also tested for a magnet, and the other methods have spin only where it found one. In a bond or a structure the slab's atoms are marked (s) and the layer's (l), and z is from the slab's highest atom under the layer alone. Atoms count as bonded within 1.22 times the sum of their covalent radii plus 0.1 Å, and hollows of different stacking aren't told apart. Wavenumbers are with the slab held still, so by the reduced mass the stretch of a bond to one of its atoms is too low, by up to about half where that atom is much the lighter. The layer is held still too, so the stretch of a heavy atom's bond to one of its light atoms can be several times too low. The layer's copies are spectators, and whatever the equation names is added to them. Every structure has that same count, which stay whole on the slab but are arranged anew, and its energy is taken against the layer alone, as its own search arranged it, which needn't be the lowest way. What is added can squeeze the spectators into the rest of a small cell, which can cost more than on a wide face at this coverage. Only a metal atom that is added, bare or in a complex, may bond to spectators, and not if one of its ligands is their like. Any other bond to one counts as another species, and so as another step. Whether such a layer would form, or last at a process's temperature, isn't tested here. Each reactant and product is at its lowest found, in a cell of its own with the whole layer. But Ru(CH2CHCHCH2)(CO)3* was sought by landing the free molecule, so a lower form may lie behind a barrier. A path may pass through such a form, and the values still count from the given one.", "the_layer_alone_in_rev-vdW-DF2": {"copies_by_their_bonds": {"O to 3 Ru": 16}}, "search": "The learned potential PET-MAD began 18 scans and 40 guesses with the bonds half made, tried tops in 112 further arrangements of the spectators, and refined the lowest. DFT tried 1 of its lowest paths, and a lower one may exist. Moves between sites, of the spectators too, are taken to be faster than the step.", "known_errors": ["Against 15 barriers of small molecules on Ru, Rh, Ir and NiAl, derived from measurements (three are those of functionals that match molecular beams, one of them RPBE), the mean absolute error was 0.41 eV (46% of the mean size) in rev-vdW-DF2, 0.50 (55%) in r²SCAN+rVV10, 0.35 (39%) in optB88-vdW and 0.16 (18%) in RPBE. On average rev-vdW-DF2 put the 7 from the gas 0.56 eV (77%) too low, the 5 splittings on the surface 0.29 eV (31%) too low and the 3 recombinations 0.28 eV (22%) too high. In rev-vdW-DF2, 29 differences between them of over 0.2 eV (0.87 on average) were 58% off, and 86% had the right sign. So rev-vdW-DF2 missed our pass mark (0.2 eV and 25%, with differences under 50% off and 85% right in sign). RPBE met it. Trends between faces are barely tested. No measured case had a halogen, a precursor or a large ligand, or was on Mo or a silicide.", "In all 26 whole reactions that were checked against tabulated enthalpies (of metal halides, carbonyls and RuO₄), all four methods put the way from the gaseous precursor to the film too far uphill, by a mean 1.6 to 1.9 eV a molecule (47% to 57% of the mean size). Their spread doesn't show this error, and how it's shared among the steps is unknown.", "That check is of clean faces. Among spectators only two values were checked, water's binding among O on Ru and CO's barrier to burning among O on Rh (with 0.44 of a layer, against the measured 0.5), and the mean absolute error was 0.18 eV (20% of the mean size) in rev-vdW-DF2, 0.33 (37%) in r²SCAN+rVV10, 0.18 (21%) in optB88-vdW and 0.27 (30%) in RPBE. These are too few for a pass.", "A lower arrangement may exist. A fragment that is no step's reactant has seldom had such a start.", "Of 161 random states and tops on covered faces, a search twice as long from another seed found one lower by over 0.1 eV for 29 (18%), by 1.12 eV at most, and only a higher one for 25. It found one for 1 of the 2 that had none.", "In 14 random cases with no spin in the narrower cells, VASP's r²SCAN+rVV10 gave the saddles' heights over their two ends within 0.008 eV of this program's on average (1.0% of their mean size), and 0.04 eV at worst."], "outcome": "The top is a saddle that was converged on DFT's forces, with a negative curvature along its mode. DFT relaxations from its two sides gave the structures before and after it. Those could stop at 0.05 eV/Å, so either may be a shelf and no true minimum. The Ru–C distance is already 2.54 Å in the minimum before this saddle, which is past what counts as a bond. DFT also followed that first stretch, and its top lies 0.52 eV lower in rev-vdW-DF2, though that is no converged saddle.", "top_above_the_reactants_eV": {"covered": {"rev-vdW-DF2": 1.97, "r²SCAN+rVV10": 2.33, "optB88-vdW": 1.67, "RPBE": 1.1, "range": "1.23 eV, 70% of their mean size (0.66 eV without RPBE)"}, "clean": {"rev-vdW-DF2": 2.25, "r²SCAN+rVV10": 2.44, "optB88-vdW": 2.21, "RPBE": 2.04}}, "rates": {"about": "By transition-state theory, at kT/h over the highest in free energy of the top and the two sides, with no tunnelling, diffusion or count of equivalent paths. Where two fragments meet, a constant is per site, and is to be multiplied by both coverages. The adsorbate's atoms vibrate harmonically on a rigid slab, with imaginary modes and those under 50 cm⁻¹ raised to that, which understates the entropy of what is loosely bound. They leave out the layer's own vibrations and the entropy of its arrangements. The products apart have no energy here, so no rise to them is counted.", "°C": [200, 300, 400], "forward": {"rev-vdW-DF2_zero_point_change_to_the_top_eV": -0.04, "rev-vdW-DF2_prefactor_over_the_top_at_300_°C_per_s": "9.1e+14", "log10_rate_constant_per_s": {"rev-vdW-DF2": [-5.8, -2.0, 0.6], "r²SCAN+rVV10": [-9.5, -5.1, -2.0], "optB88-vdW": [-2.5, 0.7, 2.9], "RPBE": [3.5, 5.6, 7.1], "range": [13.0, 10.7, 9.1], "range_without_RPBE": [7.0, 5.8, 4.9]}}}, "in_rev-vdW-DF2": {"apart": {"Ru(CH2CHCHCH2)(CO)3*": "Ru to 3 Ru; C to 1 Ru (×3); C to 3 Ru", "O*": "O to 3 Ru"}, "along_the_path": {"before": {"eV_against_the_top_on_the_structures_mesh": -0.51, "parting_Ru1–C16_Å": 2.54, "forming_C16–O18_Å": 2.82, "bonded": "Ru to 3 Ru; C to 1 Ru; O to 1 Ru; Ru to a spectator's O"}, "top": {"eV_against_the_top_on_the_structures_mesh": 0.0, "parting_Ru1–C16_Å": 2.66, "forming_C16–O18_Å": 1.87, "bonded": "Ru to 3 Ru; C to 1 Ru; O to 1 Ru; Ru to a spectator's O"}, "after": {"eV_against_the_top_on_the_structures_mesh": -0.79, "parting_Ru1–C16_Å": 3.14, "forming_C16–O18_Å": 1.3, "bonded": "Ru to 2 Ru; C to 1 Ru; O to 1 Ru; Ru to a spectator's O"}}, "at_the_top": {"bonds_to_the_slab_Å": {"Ru1–Ru(s)": [2.59, 2.92, 3.04], "C16–Ru(s)": [2.03], "O18–Ru(s)": [1.83]}, "own_bonds_Å": {"Ru1–C2": 2.34, "Ru1–C5": 2.46, "C2–C5": 1.39, "C5–C7": 1.45, "C7–C9": 1.35, "Ru1–C12": 1.86, "C12–O13": 1.15, "Ru1–C14": 1.89, "C14–O15": 1.15, "C16–O17": 1.18}, "bader_charge_e": -0.16, "bader_charges_e": {"Ru1": 0.72, "C2": -0.09, "C5": -0.05, "C7": 0.0, "C9": -0.0, "C12": 0.97, "O13": -1.07, "C14": 0.94, "O15": -1.07, "C16": 0.91, "O17": -1.09, "O18": -0.7}, "work_function_eV": {"the_layer_alone": 6.42, "with_it": 5.59}, "wavenumbers_cm-1": "450i 47 52 62 78 93 104 116 118 124 137 139 162 179 195 216 275 288 317 354 361 396 406 437 476 480 507 510 560 637 661 811 884 939 962 972 979 1024 1204 1237 1286 1353 1428 1504 1607 1818 1975 2015 3046 3049 3059 3063 3149 3152", "to_the_nearest_spectators_Å": ["Ru1–O(l) 2.22", "H11–O(l) 2.44", "O17–O(l) 2.76"], "structure_Å": "Ru1 0.00 0.00 2.20; C2 -0.63 -0.38 4.42; H3 -0.84 -1.45 4.45; H4 0.18 -0.03 5.07; C5 -1.60 0.52 3.99; H6 -2.52 0.12 3.54; C7 -1.57 1.93 4.28; H8 -0.69 2.33 4.79; C9 -2.60 2.75 3.99; H10 -2.57 3.81 4.25; H11 -3.49 2.38 3.47; C12 1.17 1.25 2.92; O13 1.88 1.99 3.45; C14 1.25 -1.34 2.67; O15 2.01 -2.04 3.19; C16 -1.65 -2.06 1.87; O17 -2.29 -2.22 2.84; O18 -0.36 -3.41 1.78; Ru(s) 1.16 -1.33 -0.13; Ru(s) -0.15 0.95 -0.21; Ru(s) -1.53 -1.38 -0.04; Ru(s) -0.18 -3.68 -0.02; O(l) -1.37 1.48 1.27; O(l) -4.17 1.68 1.24; O(l) -4.31 -2.97 1.12"}}, "notes": ["Some of the clean face's values are from a cell of another width."], "doubts": ["Some of these results are doubtful; see the notes after them."], "notes_on_the_results": {"doubts": ["Ru(CH2CHCHCH2)(CO)3* has a ligand that touches its Ru only by another atom than the usual C, which is 2.54 Å away.", "Ru(CH2CHCHCH2)(CO)3* on the clean face has a ligand that touches its Ru only by another atom than the usual C, which is 2.66 Å away.", "On the clean face, past the top the new bond has formed, but the products are still joined. DFT didn't follow the rest of the way, so the barrier may be too low."]}, "run_times": ["a search for a fragment's layers with the learned potential PET-MAD (137 atoms): 3,325 s on 16 vCPUs (AMD EPYC).", "anneals by molecular dynamics, and relaxations with a learned potential, and not DFT (116 atoms): 103 s on one shared H100.", "relaxations with a learned potential, and not DFT (116 atoms): 1 s on one shared H100.", "rev-vdW-DF2 relaxation of a slab in our DFT code, 4 runs (116 atoms): 72 to 121 s each on 16 vCPUs (AMD EPYC).", "rev-vdW-DF2 single point on a slab in our DFT code, with a search for lower electronic states, 4 runs (116 to 134 atoms): 48 to 1,716 s each on 16 vCPUs (AMD EPYC, Intel Xeon).", "a search for a fragment's poses with the learned potential PET-MAD (117 atoms): 2,322 s on 16 vCPUs (AMD EPYC).", "a search for a step's saddles with the learned potential PET-MAD, 2 runs (118 to 134 atoms): 3,266 to 4,975 s each on 16 vCPUs (AMD EPYC, Intel Xeon).", "a search for a fragment's poses among spectators with the learned potential PET-MAD (133 atoms): 1,277 s on 16 vCPUs (AMD EPYC).", "rev-vdW-DF2 search for a saddle and its ends in our DFT code, with the learned potential PET-MAD choosing the steps, 2 runs (134 atoms): 933 to 1,436 s each on 16 vCPUs (AMD EPYC, Intel Xeon).", "r²SCAN+rVV10 single point on a slab in our DFT code, with a search for lower electronic states, 2 runs (116 to 134 atoms): 282 to 805 s each on 16 vCPUs (AMD EPYC, Intel Xeon).", "optB88-vdW single point on a slab in our DFT code, with a search for lower electronic states, 2 runs (116 to 134 atoms): 92 to 218 s each on 16 vCPUs (AMD EPYC, Intel Xeon).", "RPBE single point on a slab in our DFT code, with a search for lower electronic states, 2 runs (116 to 134 atoms): 85 to 112 s each on 16 vCPUs (AMD EPYC).", "rev-vdW-DF2 force constants of an adsorbate by finite differences in our DFT code, 3 runs (134 atoms): 1,189 to 3,108 s each on 16 vCPUs (AMD EPYC, Intel Xeon)."]}